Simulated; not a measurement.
{"formula": "CaPt3Ga6", "space_group": "P2_1/m", "property": "plasma frequency and Fermi velocity", "method": {"name": "r²SCAN", "program": "The DFT code and BoltzTraP2 26.3.1", "known_error": "In our tests on 28 metals, its plasma frequencies missed the measured ones by 13% in the median and were mostly too high, most of all in the magnets Fe and FeSn, at 1.7 and 2.6 times the measured."}, "notes": ["BoltzTraP2 interpolated the bands from 3271 irreducible k-points. The sums over the Fermi surface are at 300 K, without spin–orbit coupling. The plasma frequency is Drude's, unscreened. All electrons are taken to have one mean free path λ, which isn't calculated. Correlations that make electrons heavier are left out."], "structure": {"cell": {"a": 8.78, "b": 4.263, "c": 9.548, "beta": 93.12}, "sites": [["Ca", "2e", 0.0508, 0.25, 0.3017], ["Pt", "2e", 0.1737, 0.25, 0.8868], ["Pt", "2e", 0.3934, 0.25, 0.1566], ["Pt", "2e", 0.7216, 0.25, 0.4873], ["Ga", "2e", 0.1871, 0.25, 0.6185], ["Ga", "2e", 0.4285, 0.25, 0.426], ["Ga", "2e", 0.4627, 0.25, 0.9051], ["Ga", "2e", 0.6904, 0.25, 0.2174], ["Ga", "2e", 0.7114, 0.25, 0.7483], ["Ga", "2e", 0.8964, 0.25, 0.9722]], "relaxed_in": "r²SCAN", "starting_structure": "a calculated one from the Alexandria database"}, "values": {"plasma_frequency_eV": 4.24, "rms_fermi_velocity_1e5_m_per_s": 5.59, "resistivity_times_mean_free_path_1e-16_ohm_m2": 17.0, "lowest_plasma_frequency_eV": 2.48, "highest_plasma_frequency_eV": 5.95, "resistivity_times_mean_free_path_along_best_axis_1e-16_ohm_m2": 8.96, "resistivity_times_mean_free_path_along_worst_axis_1e-16_ohm_m2": 39.1}, "ground_state": {"method": "r²SCAN", "program": "dft", "energy_above_hull_meV_per_atom": 49, "magnetic_order": "none"}, "notes_on_the_results": {"notes": ["The plasma frequency is 5.95 eV along b, 3.51 at 20° from c and 2.48 at 20° from the normal to the bc plane, with a root mean square of 4.24. On their own k-mesh, these sums have 0.39 states per eV and atom at the Fermi level.", "The resistivity times λ is 8.96 × 10⁻¹⁶ Ω m² along b, 25.3 at 12° from [10−1] and 39.1 at 17° from [101], with a harmonic mean of 17.0."]}, "run_times": {"this_property": ["r²SCAN single point with band energies, 13 runs (20 atoms, 120 k-points): from 36 s (bands at 65 k-points) to 3.2 min (bands at 818 k-points) on 16 vCPUs, summing to 17 min.", "BoltzTraP2, band interpolation and Boltzmann transport, 4 runs (20 atoms, 10 bands): from 2 s (65 irreducible k-points) to 8 s (1,166 irreducible k-points) on 4 vCPUs (AMD EPYC), summing to 16 s.", "BoltzTraP2, band interpolation and Boltzmann transport (20 atoms, 10 bands, 3,271 irreducible k-points): 24 s on 32 vCPUs (AMD EPYC).", "Together these used 4.7 vCPU-hours."]}}